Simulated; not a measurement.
{"formula": "La5Ru2Pt", "space_group": "I4/mcm", "property": "orbital make-up of the electronic states", "method": {"name": "r²SCAN, with Löwdin's projections of the states", "program": "our DFT code", "known_error": "In our tests on 61 crystals, our DFT code and VASP agreed within 0.05 eV on a centre and 1 point on a share nine times in ten, but another choice of orbitals often changes a share by 10 to 60% of itself, and typically moves a centre by 0.1 eV, or by 0.3 for an early metal's d and 0.7 for a metal's p."}, "notes": ["Our DFT code projects the states on free atoms' orbitals, made orthogonal by Löwdin's method, and our own script averages over energy, so counts and shares are approximate.", "A shell's centre is the mean energy of the middle 80% of its filled states, over all its element's atoms, and its marks are the means around their 10% and 90% points. Its count includes its share of the bonds, so a formally empty shell has one too.", "Energies are from the Fermi level, and states are counted down to −12 eV, or −17 for La 5d. A shell may have gaps between its marks, so its centre is a mean and needn't be a level. Weight in a distant band can pull a mark far out, and the centre too.", "Densities of states are of both spins, and are converged to about 5%, except beside narrow peaks and in dips. Those at the Fermi level are averaged over about 0.1 eV, so beside a steep edge they take in its tail.", "The rest of the states lies in shells that aren't named, such as most elements' outer s, or in no orbital, as between the atoms. Most metals' empty p shells aren't projected on, so their neighbours' counts and shares take in part of that weight.", "The d shell of La is wide enough to take in part of the neighbours' states, so its weight in the filled states and at the Fermi level can be too high.", "The f shell of La is empty in the free atom, so its count is mixed in from other states, and its weight in the filled states and at the Fermi level depends much on the projection.", "These states are calculated without spin–orbit coupling, which would split Pt 5d."], "structure": {"cell": {"a": 7.789, "c": 14.001}, "sites": [["La", "4c", 0, 0, 0], ["La", "16l", 0.1704, 0.6704, 0.1363], ["Ru", "8h", 0.3608, 0.8608, 0], ["Pt", "4a", 0, 0, 0.25]], "relaxed_in": "r²SCAN", "starting_structure": "a calculated one from the Alexandria database"}, "values": {"filled_shells": {"La 5d": {"electrons_per_atom": 2.1, "centre_eV": -1.96, "lower_mark_eV": -3.5, "upper_mark_eV": -0.3}, "La 4f": {"electrons_per_atom": 0.2, "centre_eV": -1.63, "lower_mark_eV": -3.0, "upper_mark_eV": -0.3}, "Ru 4d": {"electrons_per_atom": 7.4, "centre_eV": -1.95, "lower_mark_eV": -2.8, "upper_mark_eV": -1.1}, "Pt 5d": {"electrons_per_atom": 9.0, "centre_eV": -3.05, "lower_mark_eV": -3.3, "upper_mark_eV": -2.3}}, "states_at_the_fermi_level_per_eV_per_atom": 0.68, "mean_states_per_eV_per_atom_in_ranges_from_the_fermi_level": {"−1.5 to 0 eV": 0.85, "−0.3 to 0 eV": 0.77, "0 to 0.3 eV": 0.71, "0 to 1.5 eV": 1.12}, "shares_at_the_fermi_level_percent": {"La 5d": 64, "Ru 4d": 10, "La 4f": 6, "Pt 5d": 2, "the rest": 18}, "states_at_the_fermi_level_per_eV_per_atom_of_its_element": {"La 5d": 0.7, "La 4f": 0.068, "Ru 4d": 0.27, "Pt 5d": 0.11}}, "ground_state": {"method": "r²SCAN", "program": "our DFT code", "energy_above_hull_meV_per_atom": 46, "magnetic_order": "none"}, "notes_on_the_results": {"notes": ["Within 1.5 eV of the Fermi level the density of states, per eV and atom and averaged over about 0.1 eV, is highest (1.63) at the upper end of that range. Within 1.5 eV of the Fermi level it is lowest (0.59) at −0.85 eV."]}, "run_times": {"this_property": ["Our DFT code, r²SCAN single point with density of states (16 atoms, 5×5×5 k-mesh, 10×10×10 k-mesh for the density of states): 48 s on 16 vCPUs (AMD EPYC)."]}}